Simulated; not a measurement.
{"film": "amorphous In₂O₃", "defect": "an oxygen vacancy", "method": "Plane-wave PAW DFT in VASP 6.6.1, with the potentials In_d, Ga_d_GW, Zn, O and H, at 450 eV, in a periodic amorphous cell of about 72 metal atoms, made self-consistent at the one k-point (¼, ¼, ¼). Each run begins with a rough one in PBEsol, which in a charged cell gives a BRMIX warning, as it starts from neutral atoms. Every run is a single point at a structure that r²SCAN relaxed in our DFT code, in a cell that a learned potential had quenched. A defect's structure is a minimum from a search about one site. It needn't be the lowest there, nor its charge the stable one. The cell has one defect for about 100 O, and a uniform background cancels any charge. Its O are matched to the perfect film's by the least movement, which also names any vacant site, and a distance from the defect is from the nearest of that site and its H. r²SCAN and LAK are meta-GGAs, and HSE06 is a screened hybrid. A shift is a core electron's binding energy, as XPS sees it, less its element's mean in the perfect cell. An initial-state shift has no hole, and is that of the depth of r²SCAN's 1s level, for the metals too. A shift with the hole comes from the cost in total energy of taking an electron from one atom's O 1s, In 3d, Ga 2p or Zn 2p shell and out of the cell, while the valence electrons relax, without spin, and the atoms and the other core electrons are held. That cost less the 1s level's depth is set against its mean over eight O, or two atoms of that metal, drawn at random from the perfect cell, and the difference is added to the initial-state shift. A defect's cell is aligned with the perfect one on the levels of the half of the atoms that lie furthest from the defect. The atoms described are any hydroxyl's O, the nearest metal to any H on metal and, where electrons are trapped, the nearby metal or pair of metals whose spheres gain most s electrons in r²SCAN. Beside an H, those must also match the metals that hold the electrons in our DFT code. If that leaves no O or no metal, the most changed one is added, which is that within 4 Å whose 1s level the defect moves most, up or down. In, Ga and Zn count as bonded to O within 2.65, 2.35 and 2.5 Å, and to H within 2.45, 2.2 and 2.25, and H to O within 1.3. Sites with no such form, which can be most of them, give no value. Two sites that lead to one form count once, and a quantity is over those that have it in all its methods.", "film's_making": "The film is modelled by 7 cubic, periodic and stoichiometric cells of 180 atoms, with no surface and no hydrogen of their own. A learned potential cooled each from a melt, at 30 K/ps from 1,900 to 700 K, at no pressure. Most compositions were cooled more slowly, but those like this one then tend to crystallise. 5 more of this film's cells were dropped for beginning to crystallise. r²SCAN relaxed the cells to zero pressure, though a cube keeps a shear stress of about 1 GPa, and aged them: it put a vacancy (neutral, and +2) or a proton at each O, or a hydride beside each metal atom, relaxed, undid that and relaxed again, and kept any form that was over 0.04 eV lower with no O–O or metal–metal bond. A wider search can still find lower ones. A sputtered or ALD film isn't made so, and its structure may differ.", "known_errors": "An initial-state shift can have the wrong sign beside a defect: in our first 450 or so defects, r²SCAN's hole added 0.4 to 1.0 eV at a hydroxyl, and took 0.3 to 1.0 eV from a metal with trapped electrons, 0.2 ± 0.1 from a hydride's metal and 0.1 ± 0.2 from an O beside a vacancy. Beside a charged defect that was alone, with no free carriers, the shifts would be roughly 0.2 eV higher for each positive charge and lower for each negative one, which can be 100% of them, and that isn't added. The few drawn atoms leave the zero of the shifts with a hole unsure by about 0.04 eV, or 8% of a shift of 0.5 eV. In five defects' cells, a cutoff of 600 eV or four k-points moved r²SCAN's shifts by at most 0.01 eV, or 2% of their mean size. Between gases, such shifts were within about 5% of those of PySCF with all electrons, though each metal had only two or three gases. No larger cell was tried, and no second code has repeated a film.", "lab_check": "Against hydroxyls' measured O 1s shifts in eight crystalline hydroxides and oxyhydroxides, r²SCAN's were 14% (0.16 eV) off on average, mostly too small, which passes our bar of 25%. LAK's and HSE06's were 12% off. In amorphous InGaZnO₄, ZnGa₂O₄ and ZnAl₂O₄, seven separations of O 1s from a metal's line, less the same in that metal's own oxide, were 92% (0.23 eV) off in r²SCAN, which misses that bar, though the sources themselves scatter by 0.1 to 0.3 eV. The shifts of metal–metal bonds in GaSe and InSe had the right sign and were 33% too small, but are too few for a test. No shift at a vacancy or a hydride was checked.", "summary_of": "XPS shifts", "density_g/cm³": 6.77, "cells": 7, "the In 3d shift of a metal with a share of the trapped electrons at charge 0, with the hole, in eV": {"values": 36, "how_many_of_those_are_of_a_form_that": {"is shallow in r²SCAN, and may ionise in a larger cell": 24, "relaxes to another structure in HSE06": 8, "leaves a lasting rearrangement of the film": 5}, "mean": {"r²SCAN": -0.28, "LAK": -0.31, "HSE06": -0.35}, "standard_deviation": {"r²SCAN": 0.2, "LAK": 0.22, "HSE06": 0.22}, "least": {"r²SCAN": -0.84, "LAK": -0.94, "HSE06": -0.98}, "most": {"r²SCAN": 0.21, "LAK": 0.21, "HSE06": 0.18}, "mean_by_the_atom's_neighbours,_or_for_a_hydroxyl's_H_by_its_O's": {"3 O (5 values)": {"r²SCAN": -0.4, "LAK": -0.45, "HSE06": -0.47}, "4 O (21 values)": {"r²SCAN": -0.25, "LAK": -0.28, "HSE06": -0.32}, "5 O (10 values)": {"r²SCAN": -0.28, "LAK": -0.31, "HSE06": -0.35}}}, "the In 3d shift of the most changed metal within 4 Å at charge +2, with the hole, in eV": {"values": 29, "how_many_of_those_are_of_a_form_that": {"leaves a lasting rearrangement of the film": 10, "relaxes to another structure in HSE06": 1, "lies over another that a wider search found at its site": 2}, "mean": {"r²SCAN": 0.36, "LAK": 0.36, "HSE06": 0.39}, "standard_deviation": {"r²SCAN": 0.23, "LAK": 0.25, "HSE06": 0.25}, "least": {"r²SCAN": -0.17, "LAK": -0.19, "HSE06": -0.17}, "most": {"r²SCAN": 0.81, "LAK": 0.85, "HSE06": 0.9}, "mean_by_the_atom's_neighbours,_or_for_a_hydroxyl's_H_by_its_O's": {"4 O (6 values)": {"r²SCAN": 0.43, "LAK": 0.42, "HSE06": 0.48}, "5 O (21 values)": {"r²SCAN": 0.33, "LAK": 0.33, "HSE06": 0.36}}}, "the O 1s shift of the most changed O within 4 Å at charge +2, with the hole, in eV": {"values": 29, "how_many_of_those_are_of_a_form_that": {"leaves a lasting rearrangement of the film": 10, "relaxes to another structure in HSE06": 1, "lies over another that a wider search found at its site": 2}, "mean": {"r²SCAN": 0.33, "LAK": 0.35, "HSE06": 0.34}, "standard_deviation": {"r²SCAN": 0.38, "LAK": 0.39, "HSE06": 0.4}, "least": {"LAK": -0.51, "HSE06": -0.57}, "most": {"r²SCAN": 1.2, "LAK": 1.25, "HSE06": 1.27}, "mean_by_the_atom's_neighbours,_or_for_a_hydroxyl's_H_by_its_O's": {"In3 (17 values)": {"r²SCAN": 0.17, "LAK": 0.19, "HSE06": 0.19}, "In4 (11 values)": {"r²SCAN": 0.56, "LAK": 0.58, "HSE06": 0.58}}}, "the O 1s shift of the most changed O within 4 Å at charge 0, with the hole, in eV": {"values": 21, "how_many_of_those_are_of_a_form_that": {"is shallow in r²SCAN, and may ionise in a larger cell": 15, "relaxes to another structure in HSE06": 5, "leaves a lasting rearrangement of the film": 4}, "mean": {"r²SCAN": 0.06, "LAK": 0.04, "HSE06": 0.04}, "standard_deviation": {"r²SCAN": 0.28, "LAK": 0.28, "HSE06": 0.29}, "least": {"r²SCAN": -0.34, "LAK": -0.33, "HSE06": -0.34}, "mean_by_the_atom's_neighbours,_or_for_a_hydroxyl's_H_by_its_O's": {"In3 (8 values)": {"r²SCAN": -0.08, "LAK": -0.1, "HSE06": -0.1}, "In4 (13 values)": {"r²SCAN": 0.14, "LAK": 0.13, "HSE06": 0.12}}}, "the change from the perfect film in the mean initial-state shift of the O within 4 Å of the defect at charge +2, in eV": {"values": 29, "how_many_of_those_are_of_a_form_that": {"leaves a lasting rearrangement of the film": 10, "relaxes to another structure in HSE06": 1, "lies over another that a wider search found at its site": 2}, "mean": {"r²SCAN": 0.18}, "standard_deviation": {"r²SCAN": 0.09}, "least": {"r²SCAN": -0.02}, "most": {"r²SCAN": 0.37}}, "the change from the perfect film in the mean initial-state shift of the O within 4 Å of the defect at charge 0, in eV": {"values": 21, "how_many_of_those_are_of_a_form_that": {"is shallow in r²SCAN, and may ionise in a larger cell": 15, "relaxes to another structure in HSE06": 5, "leaves a lasting rearrangement of the film": 4}, "mean": {"r²SCAN": 0.06}, "standard_deviation": {"r²SCAN": 0.08}, "least": {"r²SCAN": -0.07}, "most": {"r²SCAN": 0.24}}, "the change from the perfect film in the number of the cell's O with an initial-state shift of over +0.8 eV at charge +2": {"values": 29, "how_many_of_those_are_of_a_form_that": {"leaves a lasting rearrangement of the film": 10, "relaxes to another structure in HSE06": 1, "lies over another that a wider search found at its site": 2}, "mean": {"r²SCAN": 0.62}, "standard_deviation": {"r²SCAN": 1.15}, "least": {"r²SCAN": -1.0}, "most": {"r²SCAN": 3.0}}, "the change from the perfect film in the number of the cell's O with an initial-state shift of over +0.8 eV at charge 0": {"values": 21, "how_many_of_those_are_of_a_form_that": {"is shallow in r²SCAN, and may ionise in a larger cell": 15, "relaxes to another structure in HSE06": 5, "leaves a lasting rearrangement of the film": 4}, "mean": {"r²SCAN": 0.14}, "standard_deviation": {"r²SCAN": 0.79}, "least": {"r²SCAN": -1.0}, "most": {"r²SCAN": 2.0}}}